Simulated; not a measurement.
{"formula": "LaIr2SnSb", "space_group": "P4/nmm", "property": "plasma frequency and Fermi velocity", "method": {"name": "r²SCAN", "program": "The DFT code and BoltzTraP2 26.3.1", "known_error": "In our tests on 28 metals, its plasma frequencies missed the measured ones by 13% in the median and were mostly too high, most of all in the magnets Fe and FeSn, at 1.7 and 2.6 times the measured."}, "notes": ["BoltzTraP2 interpolated the bands from 105 irreducible k-points. The sums over the Fermi surface are at 300 K, without spin–orbit coupling. The plasma frequency is Drude's, unscreened. All electrons are taken to have one mean free path λ, which isn't calculated. Correlations that make electrons heavier are left out."], "structure": {"origin_choice": 2, "cell": {"a": 4.573, "c": 10.514}, "sites": [["La", "2c", 0.25, 0.25, 0.2498], ["Ir", "2a", 0.75, 0.25, 0], ["Ir", "2c", 0.25, 0.25, 0.6199], ["Sn", "2c", 0.25, 0.25, 0.8689], ["Sb", "2b", 0.75, 0.25, 0.5]], "relaxed_in": "r²SCAN", "starting_structure": "a calculated one from the Open Quantum Materials Database"}, "values": {"plasma_frequency_eV": 3.35, "rms_fermi_velocity_1e5_m_per_s": 5.04, "resistivity_times_mean_free_path_1e-16_ohm_m2": 22.7, "lowest_plasma_frequency_eV": 1.74, "highest_plasma_frequency_eV": 3.91, "resistivity_times_mean_free_path_along_best_axis_1e-16_ohm_m2": 16.6, "resistivity_times_mean_free_path_along_worst_axis_1e-16_ohm_m2": 87.7}, "ground_state": {"method": "r²SCAN", "program": "dft", "energy_above_hull_meV_per_atom": 27, "magnetic_order": "none"}, "notes_on_the_results": {"notes": ["The plasma frequency is 3.91 eV in the ab plane and 1.74 along c, with a root mean square of 3.35. On their own k-mesh, these sums have 0.37 states per eV and atom at the Fermi level.", "The resistivity times λ is 16.6 × 10⁻¹⁶ Ω m² in the ab plane and 87.7 along c, with a harmonic mean of 22.7.", "The remaining notes are on the crystal's structure and ground state.", "The crystal lies 27 meV per atom above another structure of this formula, one built by analogy with a form of LaRh₂SnSb, in space group P4/nmm too but with its atoms arranged differently."]}, "run_times": {"this_property": ["r²SCAN single point with band energies (10 atoms, 196 k-points, bands at 42 k-points): 15 s on 4 vCPUs (AMD EPYC).", "r²SCAN single point with band energies, 2 runs (10 atoms, 196 k-points): 10 s (bands at 105 k-points) and 17 s (bands at 320 k-points) on 16 vCPUs (AMD EPYC).", "BoltzTraP2, band interpolation and Boltzmann transport, 2 runs (10 atoms, 7 bands): 4 s (42 irreducible k-points) and 4 s (105 irreducible k-points) on 4 vCPUs (AMD EPYC).", "Together these used 8.7 vCPU-minutes."]}}